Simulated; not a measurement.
{"series": "The residual resistivity of amorphous Ru–Si–O with Ru:Si about 4:1", "what_changes": "the share of O", "about": "These values are gathered from the members' own records, and the series may have further members that aren't given here. A pair of members is compared in the methods that have both. The methods disagree on it if two put it in opposite orders, each by more than any stated margin, and it's otherwise too close to tell if one is within that margin. Signs are counted likewise. A percentage is null where the mean size is within the margin. Agreement between methods doesn't show that they're right.", "quantities": [{"quantity": "the residual resistivity, in µΩ·cm", "methods_and_checks": ["The Kubo–Greenwood formula on plane-wave DFT in VASP, with our own extrapolation from an added scattering rate η to none, in three glasses of about 140 atoms that a learned potential quenched, with their atoms at rest after relaxations by a learned potential and then PBEsol. The cells' scatter leaves a value unsure by several per cent or more, in all the methods alike, so close members' order is unsure. We haven't tested the size of the glass's cell, or the speed of its quench. This method missed its lab check on glasses. r²SCAN (or PBEsol, for one with moments) was off by a factor of 1.5 on average, where our limit for passing is 1.35, against the measured resistivities of 14 amorphous alloys of transition metals with Si, Al or N. It was too low for 12 of them, and sevenfold too low for the richest in Si. It also put two of Ti with Si in the wrong order, among three pairs that differ only in composition. All were of two elements, only one had N, and none had Cu, Ru, Rh, Ir, B, C, O or two transition metals."], "members": [{"member": "10.0 at.% O", "note": "Its elements have begun to part, on the scale of the whole cell, so the value may depend on the cell's size.", "r²SCAN": 150.0, "PBEsol": 145.0, "LDA": 144.0}, {"member": "25.0 at.% O", "note": "Its elements have begun to part, on the scale of the whole cell, so the value may depend on the cell's size. A relaxation stopped early, with forces of up to 0.23 eV/Å and pressures of up to 0.1 GPa.", "r²SCAN": 199.0, "PBEsol": 192.0, "LDA": 190.0}, {"member": "40.0 at.% O", "note": "Above about 300 µΩ·cm, localisation and the functionals' too small gaps matter, so the true value may be far higher. Its elements have begun to part, on the scale of the whole cell, so the value may depend on the cell's size. A relaxation stopped early, with forces of up to 0.09 eV/Å and pressures of up to 0.0 GPa.", "r²SCAN": 343.0, "PBEsol": 321.0, "LDA": 319.0}], "agreement": {"margin": 10.0, "all methods": {"on_each_member's_sign": {"agree": 3, "disagree": 0}, "on_each_pair's_order": {"agree": 3, "disagree": 0}}, "PBEsol against r²SCAN": {"on_each_member's_sign": {"agree": 3, "disagree": 0}, "on_each_pair's_order": {"agree": 3, "disagree": 0}, "mean_difference": -11.3, "mean_absolute_difference_as_percent_of_the_mean_size": 4.9, "mean_absolute_difference_in_changes_between_members_as_percent_of_their_mean_size": 8.8}, "LDA against r²SCAN": {"on_each_member's_sign": {"agree": 3, "disagree": 0}, "on_each_pair's_order": {"agree": 3, "disagree": 0}, "mean_difference": -13.0, "mean_absolute_difference_as_percent_of_the_mean_size": 5.6, "mean_absolute_difference_in_changes_between_members_as_percent_of_their_mean_size": 9.3}}}]}